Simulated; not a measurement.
{"formula": "Sc4CoNi2Pt", "space_group": "R-3m", "property": "relaxed structure and formation energy", "method": {"name": "r²SCAN", "program": "dft", "known_error": "On magnetic metals in our tests, it missed measured formation enthalpies by 0.08 eV per atom and volumes by 2% on average. Its competing phases and elements may have used any of our builds. Put on one zero, their energies agreed within 0.13 meV per atom in nine of ten, but about one magnetic run in fifty ended in another state."}, "notes": ["A learned potential took the relaxation's first steps, and DFT finished it. No distortion of lower symmetry was looked for, except any that an order of spins or orbitals brings, so the crystal may be unstable against one.", "The values with spin–orbit coupling rest on a further run, with no atom moved and the spins started along c. All the others leave it out.", "The hull is built from a list of measured and predicted phases of these elements, in the same method. Most of those were relaxed by a learned potential and then loosely by DFT, which in a few left the potential's cell as it was.", "In our tests the cohesive energies of 22 transition metals missed by 0.4 eV per atom on average, and a compound carries its elements' errors in proportion.", "The states at the Fermi level are averaged over about 0.1 eV.", "A label such as Sc1 counts that element's sites, in the structure's order.", "Our list of phases has no other structure of this formula, so none was compared.", "r²SCAN puts the magnetic metals Cr, Fe and Co too low in energy beside many of their compounds, so one that has been made can seem unstable, most of all where that element is among its competing phases. In our tests, the formation energies of CoSb, Co₂P, Zr₂Co, HfCo₂, FeGe, FeSi and Cr₃Si lay about 0.1 to 0.2 eV per atom above measured ones, but those of Pt's alloys with Cr or Fe (CrPt₃, FePt, FePt₃ and Fe₃Pt) lay about as far below.", "r²SCAN can give a metal moments that are too large, or that the real one lacks, and can choose the wrong order."], "structure": {"cell": {"a": 4.509, "c": 22.136}, "sites": [["Sc", "6c", 0, 0, 0.1225], ["Sc", "6c", 0, 0, 0.3727], ["Co", "3a", 0, 0, 0], ["Ni", "6c", 0, 0, 0.2508], ["Pt", "3b", 0, 0, 0.5]], "relaxed_in": "r²SCAN", "before_relaxation": {"source": "a calculated one from the Alexandria database", "space_group": "R-3m", "cell": {"a": 4.525, "c": 22.08}, "sites": [["Sc", "6c", 0, 0, 0.1213], ["Sc", "6c", 0, 0, 0.3719], ["Co", "3a", 0, 0, 0], ["Ni", "6c", 0, 0, 0.2505], ["Pt", "3b", 0, 0, 0.5]]}}, "values": {"formation_energy_eV_per_atom": -0.652, "energy_above_hull_meV_per_atom": 10, "cohesive_energy_eV_per_atom": 5.13, "band_gap_eV": 0.0, "states_at_fermi_level_per_eV_per_atom": 0.46, "unenhanced_sommerfeld_coefficient_mJ_per_K2_per_mol_of_atoms": 1.09, "density_g_per_cm3": 7.05, "volume_Å3_per_atom": 16.24, "magnetic_order": "antiferromagnetic", "kind_of_order_is_decided_in_this_method": true, "net_moment_μB_per_formula_unit": 0.0, "formation_energy_with_spin_orbit_eV_per_atom": -0.648, "band_gap_with_spin_orbit_eV": 0.0, "states_at_fermi_level_with_spin_orbit_per_eV_per_atom": 0.45, "dimensions_of_bonding": 3, "is_polar": false, "nearest_neighbours_Å": {"Sc–Ni": 2.7, "Sc–Co": 2.71, "Sc–Pt": 2.78}, "neighbours": {"Sc1": "1 Co at 2.71 Å, 4 Ni (3 at 2.75 and 1 at 2.84 Å), 3 Pt at 2.78 Å and 6 Sc (3 at 3.19 and 3 at 3.26 Å)", "Sc2": "4 Ni (1 at 2.70 and 3 at 2.77 Å), 3 Co at 2.75 Å, 1 Pt at 2.82 Å and 6 Sc (3 at 3.13 and 3 at 3.19 Å)", "Co": "8 Sc (2 at 2.71 and 6 at 2.75 Å) and 6 Ni at 3.18 Å", "Ni": "8 Sc at 2.70 to 2.84 Å, 3 Co at 3.18 Å and 3 Pt at 3.20 Å", "Pt": "8 Sc (6 at 2.78 and 2 at 2.82 Å) and 6 Ni at 3.20 Å"}, "lowest_mixture_of_other_formulas": [{"formula": "ScNi", "space_group": "Pm-3m", "share_of_atoms": 0.5, "formation_energy_eV_per_atom": -0.466, "structure_is_from": "the Materials Project"}, {"formula": "Sc2CoPt", "space_group": "Fm-3m", "share_of_atoms": 0.5, "formation_energy_eV_per_atom": -0.857, "structure_is_from": "the Materials Project"}], "energy_above_that_mixture_meV_per_atom": 10}, "notes_on_the_results": {"notes": ["The formation energy is relative to hcp Sc (ferromagnetic in r²SCAN, unlike the real metal; the moments lower that metal by about 40 meV per Sc atom), ferromagnetic fcc Co (lower in r²SCAN than its usual form), ferromagnetic fcc Ni and fcc Pt."]}, "run_times": {"relaxation_and_ground_state": ["The learned potential PET-OMat, first guess at the structure, which DFT may not use (8 atoms): 11 s on 4 vCPUs (AMD EPYC).", "r²SCAN single point, 3 runs (8 atoms): from 9 s (392 k-points, light settings) to 18 s (392 k-points, spin-polarised, light settings) on 4 vCPUs (AMD EPYC), summing to 40 s.", "r²SCAN single point, 5 runs (spin-polarised): from 11 s (16 atoms, 196 k-points, light settings) to 27 s (16 atoms, 432 k-points) on 16 vCPUs (AMD EPYC), summing to 96 s.", "r²SCAN relaxation, 2 runs (spin-polarised, 5 steps): 14 s (16 atoms, 128 k-points) and 16 s (8 atoms, 338 k-points) on 16 vCPUs (AMD EPYC).", "r²SCAN single point with band energies (16 atoms, 432 k-points, bands at 104 k-points, spin-polarised): 46 s on 16 vCPUs (AMD EPYC).", "r²SCAN single point with density of states (16 atoms, 100 k-points, 800-point k-mesh for the density of states, spin-polarised): 17 s on 16 vCPUs (AMD EPYC).", "r²SCAN+SOC single point with density of states (16 atoms, 100 k-points, 800-point k-mesh for the density of states): 42 s on 16 vCPUs (AMD EPYC).", "Together these used 65 vCPU-minutes."]}}